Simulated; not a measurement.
{"formula": "Tl4Se2S", "space_group": "Cmcm", "property": "electric field gradients and quadrupole couplings", "method": {"name": "r²SCAN+rVV10", "program": "dft", "known_error": "In our tests on 74 crystals, 83 quadrupole couplings of various elements lay typically 10% from the measured ones, and within 25% four times in five, though small ones can be far off."}, "notes": ["The gradients are for atoms at rest. Vzz is the tensor's principal value of largest size. A coupling is the size of eQVzz/h, for the isotope's tabulated quadrupole moment Q (Stone, IAEA, INDC(NDS)-0833, 2021). A site's number counts its element's sites in the structure's order.", "Spin–orbit coupling is left out, which can move the gradients at and beside Tl. In our tests it moved some heavy elements' by next to nothing, and Bi's in Bi₂Se₃ by over half.", "We haven't compared a gradient at Tl1, Tl2 and Tl3 with measurement, so the known error doesn't cover it."], "caution": "Some of these results are doubtful; see the notes after them.", "values": {"sites": {"Tl1": {"Vzz_1e21_V_per_m2": 16.1, "asymmetry": 0.44}, "Tl2": {"Vzz_1e21_V_per_m2": 2.68, "asymmetry": 0.04}, "Tl3": {"Vzz_1e21_V_per_m2": -7.58, "asymmetry": 0.75}, "Se": {"Vzz_1e21_V_per_m2": 24.6, "asymmetry": 0.32}, "S": {"Vzz_1e21_V_per_m2": -10.5, "asymmetry": 0.95, "Vzz_axis": "along c", "isotope": "33S", "quadrupole_coupling_size_MHz": 17.5, "highest_NQR_line_MHz": 10.0}}}, "structure": {"cell": {"a": 4.262, "b": 14.711, "c": 13.461}, "sites": [["Tl", "4a", 0, 0, 0], ["Tl", "4c", 0, 0.4546, 0.25], ["Tl", "8f", 0, 0.291, 0.6281], ["Se", "8f", 0, 0.3518, 0.0858], ["S", "4c", 0, 0.0577, 0.25]], "relaxed_in": "r²SCAN+rVV10", "starting_structure": "a calculated one from the Alexandria database"}, "ground_state": {"method": "r²SCAN+rVV10", "program": "dft", "energy_above_hull_meV_per_atom": 41, "magnetic_order": "none"}, "notes_on_the_results": {"notes": ["By Löwdin's projections, S's p orbital along the axis of Vzz holds 1.68 electrons, and the two across it 1.43 each on average. These counts move charge from anions to cations, so they compare only between sites with like neighbours, and to about 0.03 electron. In our tests such counts followed large changes of a gradient, but not always those of about 10%.", "At Tl1, Tl2, Tl3 and Se, a coarser mesh of k-points may change the gradient by up to a quarter, or by 0.04 × 10²¹ V/m² where it is small.", "Where the asymmetry is near 1, Vzz's sign and axis say little.", "The remaining notes are on the crystal's structure and ground state.", "The ground state's bands, in r²SCAN+rVV10, touch or overlap only slightly, and that functional can close a real gap."]}, "run_times": {"this_property": ["r²SCAN+rVV10 single point with electric field gradients, 2 runs (14 atoms): 10 s (240 k-points) and 29 s (450 k-points) on 16 vCPUs.", "r²SCAN+rVV10 single point (14 atoms, 240 k-points): 28 s on 16 vCPUs (Intel Xeon).", "Together these used 18 vCPU-minutes."]}}